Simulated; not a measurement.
{"formula": "InAlP2", "space_group": "I-42d", "property": "relaxed structure and ground state", "method": {"name": "BLYP", "program": "dft", "in_general": "The crystal is relaxed with density functional theory in a plane-wave PAW code, using BLYP, a GGA functional, with spin. DFT starts from a learned potential's guess (PET-MAD or PET-OMat) where that lies near the starting structure, and from the starting structure too where the guess goes far. A few collinear magnetic orders are tried wherever a moment survives, and the relaxation keeps the starting symmetry unless such an order lowers it. All this is at 0 K, for perfectly ordered crystals, without zero-point energy, spin–orbit coupling, a Hubbard U or long-range dispersion forces.", "caveats": ["The real crystal is zinc blende with In and Al at random. This is an ordered model of it, of the chalcopyrite type."]}, "structure": {"cell": {"a": 5.813, "c": 11.554}, "sites": [["In", "4a", 0, 0, 0], ["Al", "4b", 0, 0, 0.5], ["P", "8d", 0.28, 0.25, 0.125]], "relaxed_in": "BLYP", "starting_structure": "a calculated one from the Alexandria database", "before_relaxation": {"space_group": "I-42d", "cell": {"a": 5.725, "c": 11.394}, "sites": [["In", "4a", 0, 0, 0], ["Al", "4b", 0, 0, 0.5], ["P", "8d", 0.2781, 0.25, 0.125]]}}, "values": {"volume_Å3_per_atom": 24.4, "density_g_per_cm3": 3.47, "formation_energy_eV_per_atom": -0.573, "band_gap_eV": 1.34, "least_direct_gap_eV": 1.34, "magnetic_order": "none"}, "notes_on_the_results": {"notes": ["Relaxed InAlP₂: space group I-42d, 8 atoms in the primitive cell, 24.40 Å³ per atom, 3.47 g/cm³", "Neighbours: In has 4 P at 2.62 Å [InP₄ tetrahedron]. Al has 4 P at 2.42 Å [AlP₄ tetrahedron]. P has 2 Al at 2.42 Å and 2 In at 2.62 Å.", "Formation energy: −0.573 eV per atom, from tetragonal In (space group I4/mmm), fcc Al (space group Fm-3m) and black P (space group Cmce; measured enthalpies usually start from red P or else from white P, which lies higher).", "Magnetism: no moments survive from a start with parallel spins.", "Band gap (BLYP): 1.34 eV, direct, at Γ."]}, "run_times": {"this_calculation": ["The learned potential PET-MAD, first guess at the structure, which DFT may not use (8 atoms): 18 s on 4 vCPUs (Intel Xeon).", "BLYP single point, 2 runs (8 atoms): 5 s (75 k-points, spin-polarised) and 6 s (200 k-points) on 4 vCPUs (AMD EPYC).", "BLYP relaxation (8 atoms, 75 k-points, 6 steps): 7 s on 4 vCPUs (AMD EPYC).", "BLYP single point with band energies, 2 runs (8 atoms, 75 k-points): 4 s (bands at 3 k-points) and 7 s (bands at 49 k-points) on 4 vCPUs (AMD EPYC).", "Together these used 3.1 vCPU-minutes."]}}